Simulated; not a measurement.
{"material": "amorphous SiO₂/largely crystalline HfO₂ with an oxide layer of 75% Zr and 25% Ti", "family": "dipole layers between amorphous silica and largely crystalline hafnia", "design": {"dopant": "Zr", "codopant": "Ti", "share": 25}, "added_cations_1e14_per_cm2": {"Ti": 1.81, "Zr": 5.44}, "method": "Learned potentials made this structure. NEP89 quenched the two films, and PET-MAD relaxed them, and then, with every mass set to 25 u, melted the middle of the stack at 5000 K, held it at 3200 K for 4.5 ps, cooled it to 1400 K in 9 ps and then to 100 K, and relaxed it. r²SCAN at 500 eV (PAW, Γ point, dipole correction) then relaxed it for up to 12 steps, towards 0.12 eV/Å. Atoms tagged 0 stayed where the potentials put them, and those tagged 2 moved as one body. The undoped stacks' and crystalline oxides' values were calculated beforehand in the DFT code, with the same PAW files. A threshold shift is the vacuum step of a blank, which is the same stack with a layer of HfO₂, less this stack's.", "check_against_measurements": "This method missed its check: for six elements, differences between mean shifts were 0.32 V off, where 0.25 was allowed and predicting no change gives 0.44. That supports a large change's direction, and not its size. The other quantities are unchecked. Measured with Ti alone, in other stacks: about +0.25 V for 1 nm of its oxide (Maeng et al., Applied Physics Letters 96, 082905, 2010). No measured shift was compared for Zr.", "limits": "There is no silicon channel, gate metal or fixed charge, and the layer was put at the interface by hand. The potentials have no explicit long-range electrostatics. PET-MAD's energies favour large dipoles more than r²SCAN's do, so it probably exaggerates differences between layers. The slab's free faces can set its gap. The melt's height is fixed by an assumed volume for each oxide, which the added thickness mostly repeats.", "note": "This is one small glass. Its step scatters from glass to glass by 0.6 to 1.2 V, depending on the layer, so only the mean of many is a prediction. A state's shares are as the DFT code divides it among the atoms, and another division would give other shares.", "zero_of_the_shifts": "The blank only adds HfO₂ to HfO₂, which should shift nothing, yet its vacuum step lies 0.26 ± 0.05 V from that of the stack with no layer, for an unknown cause. So the zero of these shifts is unsure by about that much, and those from the blank were mostly more negative than the measured ones. This layer's mean shift is negative from the blank and positive from the stack with no layer, so the calculation doesn't show which way it moves a threshold.", "threshold_shift_of_all_cells_V": {"mean": -0.047, "standard_error": 0.061, "cells": 127, "mean_from_the_stack_with_no_layer": 0.218}, "r2SCAN": {"vacuum_step_hafnia_less_silica_eV": -1.118, "slab_gap_eV": 3.229, "highest_filled_state_shares": {"O": 0.95, "Si": 0.0, "Hf": 0.02, "Zr": 0.02, "Ti": 0.01}, "lowest_empty_state_shares": {"O": 0.22, "Si": 0.01, "Hf": 0.02, "Zr": 0.07, "Ti": 0.69}, "threshold_shift_V": 0.027, "largest_force_left_eV_per_angstrom": 0.534, "dopants": {"Ti": {"effective_coordination_number": 3.99, "oxygen_bond_angstrom": 1.839, "share_of_its_oxygens_on_Si": 0.56, "share_of_its_oxygens_on_Hf": 0.22}, "Zr": {"effective_coordination_number": 5.43, "oxygen_bond_angstrom": 2.103, "share_of_its_oxygens_on_Si": 0.22, "share_of_its_oxygens_on_Hf": 0.74}}, "Si_O_Si_bridges": 43, "oxygens_on_one_Si": 10, "O_O_bonds": 0}, "structure_from_the_learned_potentials": {"cell_angstrom": [10.5, 10.5, 29.0], "elements": "O O O Si O O Si Si O O O O O O Si O O Si Si O O O Si O O Si Si Si Si O O O Si Si O O O O O O O O O Si O Si O O O O O O Si Si Si O Si O Si O Si O O Si O Si Si O O O O O O O Hf Hf O O O Hf O O O Hf O Hf Hf O O O O Hf O Hf O O Hf O Hf O Hf O O Hf O Hf O O O O O O Hf O O O O Hf Hf Hf O O O O O Hf O Hf O O O Hf Hf Hf O O Hf O Hf O O O O O O O Zr O O O O O Ti Zr Zr O O O O O Ti Zr Zr O O O O Zr", "tags": "010101000100110001111001111100000010100001110011001100111000000011110011212111122111122221111111211112222122122221112211222111121211211221221121111111111111111111111111", "positions_angstrom": [[1.491, 1.993, 8.705], [2.174, 4.22, 10.094], [9.067, 2.102, 5.199], [3.672, 0.956, 11.119], [9.126, 8.83, 7.357], [2.022, 6.122, 11.758], [10.117, 4.784, 8.081], [3.852, 3.66, 6.368], [1.049, 8.034, 7.423], [5.589, 8.461, 9.523], [8.272, 7.332, 5.356], [5.706, 0.946, 7.926], [7.314, 2.17, 9.687], [0.426, 10.115, 8.78], [5.2, 6.271, 6.983], [8.322, 10.027, 5.161], [3.523, 3.583, 7.928], [1.039, 0.736, 9.737], [1.953, 4.539, 11.655], [0.417, 4.127, 12.042], [9.534, 6.361, 11.762], [2.605, 4.09, 5.456], [10.39, 8.672, 8.359], [9.065, 8.875, 11.997], [8.314, 4.008, 11.401], [7.409, 2.653, 11.254], [6.092, 9.51, 10.617], [9.676, 4.804, 11.228], [1.323, 4.971, 5.83], [8.034, 4.657, 5.553], [4.728, 7.453, 5.977], [4.507, 6.543, 8.43], [7.152, 0.854, 8.677], [3.943, 8.838, 6.273], [3.176, 7.948, 10.325], [4.949, 4.838, 6.278], [10.046, 4.823, 9.661], [9.481, 3.463, 7.377], [6.614, 1.457, 5.48], [8.233, 0.871, 7.458], [0.058, 4.29, 5.091], [7.359, 10.15, 9.781], [3.744, 2.299, 10.221], [4.147, 7.972, 9.054], [1.112, 4.947, 7.458], [1.286, 8.006, 5.811], [8.083, 1.53, 12.224], [10.429, 0.949, 10.918], [4.82, 10.1, 5.846], [6.773, 6.34, 7.244], [5.025, 5.973, 12.357], [9.958, 7.792, 9.627], [9.26, 3.594, 5.76], [5.319, 1.043, 6.336], [2.721, 3.009, 9.182], [3.168, 8.099, 13.07], [3.742, 0.983, 14.333], [9.29, 6.03, 7.441], [9.034, 8.709, 5.732], [0.013, 8.662, 5.083], [8.076, 6.075, 6.36], [2.578, 8.879, 5.422], [1.52, 6.485, 5.333], [8.101, 0.973, 5.835], [5.043, 0.206, 10.797], [2.411, 7.659, 11.7], [10.027, 7.818, 11.222], [2.375, 0.192, 10.502], [3.565, 8.89, 7.852], [4.25, 2.17, 5.94], [3.524, 1.131, 12.705], [9.291, 0.903, 15.916], [6.998, 5.442, 23.211], [7.66, 2.724, 15.545], [4.285, 5.679, 23.311], [4.613, 9.84, 19.537], [1.199, 10.205, 19.807], [2.635, 10.434, 14.924], [2.408, 5.864, 14.652], [4.402, 1.776, 23.35], [8.309, 0.327, 23.353], [0.67, 2.591, 15.218], [7.062, 7.082, 14.116], [1.346, 8.554, 18.564], [8.62, 2.117, 18.236], [7.067, 7.369, 22.524], [1.503, 3.635, 21.742], [5.364, 7.392, 23.744], [0.083, 3.559, 23.33], [5.325, 3.363, 19.978], [1.81, 6.951, 19.967], [9.55, 6.441, 16.584], [3.793, 1.078, 19.006], [0.739, 0.499, 15.666], [2.484, 6.855, 17.177], [10.266, 4.253, 18.717], [9.66, 9.15, 23.146], [0.59, 1.539, 17.627], [3.878, 2.986, 18.747], [8.003, 10.012, 13.998], [7.755, 8.823, 17.989], [8.126, 8.127, 23.917], [8.412, 6.252, 21.38], [9.276, 5.179, 22.904], [5.793, 2.026, 21.917], [10.091, 0.951, 19.256], [2.816, 2.186, 22.269], [4.996, 5.466, 21.496], [8.441, 1.429, 20.873], [2.431, 5.092, 22.748], [3.08, 0.068, 23.51], [8.585, 9.083, 21.436], [6.487, 3.948, 21.762], [5.295, 0.632, 14.621], [8.125, 6.772, 18.384], [2.36, 3.952, 19.844], [10.359, 6.839, 23.39], [4.275, 9.006, 22.98], [4.486, 7.39, 17.286], [6.912, 2.223, 19.205], [4.733, 3.726, 23.825], [5.593, 0.087, 23.47], [8.12, 3.366, 22.809], [8.348, 4.842, 16.527], [0.088, 6.864, 18.248], [8.971, 5.49, 19.615], [4.358, 7.881, 15.368], [9.487, 1.871, 22.687], [6.388, 0.353, 19.786], [0.308, 0.421, 23.298], [10.42, 7.264, 14.83], [5.284, 7.616, 13.397], [6.929, 0.186, 21.845], [1.509, 5.254, 18.378], [5.747, 2.783, 17.562], [2.979, 7.419, 23.206], [1.789, 0.29, 21.777], [9.419, 9.674, 18.679], [1.395, 6.897, 21.999], [5.9, 8.84, 21.577], [0.464, 1.881, 21.091], [0.1, 5.174, 21.262], [0.937, 8.866, 22.113], [3.489, 9.662, 21.179], [2.856, 4.057, 17.282], [0.507, 4.881, 16.421], [2.143, 7.709, 15.103], [6.156, 8.776, 12.054], [6.874, 10.333, 17.043], [0.082, 0.12, 13.715], [5.792, 8.377, 18.551], [5.387, 5.67, 17.268], [9.458, 0.293, 12.364], [2.174, 3.966, 15.328], [9.578, 2.94, 16.576], [3.33, 8.868, 18.354], [7.699, 4.004, 20.074], [0.964, 8.377, 11.7], [3.024, 3.911, 12.697], [8.427, 8.149, 16.204], [4.889, 4.246, 12.822], [7.201, 0.755, 15.361], [6.374, 4.236, 16.248], [5.97, 3.126, 11.876], [3.407, 2.425, 15.019], [1.072, 9.105, 16.591], [5.403, 4.369, 14.529], [8.65, 8.186, 14.082]]}, "structure_after_r2SCAN": {"cell_angstrom": [10.5, 10.5, 29.0], "elements": "O O O Si O O Si Si O O O O O O Si O O Si Si O O O Si O O Si Si Si Si O O O Si Si O O O O O O O O O Si O Si O O O O O O Si Si Si O Si O Si O Si O O Si O Si Si O O O O O O O Hf Hf O O O Hf O O O Hf O Hf Hf O O O O Hf O Hf O O Hf O Hf O Hf O O Hf O Hf O O O O O O Hf O O O O Hf Hf Hf O O O O O Hf O Hf O O O Hf Hf Hf O O Hf O Hf O O O O O O O Zr O O O O O Ti Zr Zr O O O O O Ti Zr Zr O O O O Zr", "tags": "010101000100110001111001111100000010100001110011001100111000000011110011212111122111122221111111211112222122122221112211222111121211211221221121111111111111111111111111", "positions_angstrom": [[1.491, 1.993, 8.705], [2.154, 4.099, 10.142], [9.067, 2.102, 5.199], [3.641, 0.976, 11.112], [9.126, 8.83, 7.357], [1.896, 6.181, 11.559], [10.117, 4.784, 8.081], [3.852, 3.66, 6.368], [1.049, 8.034, 7.423], [5.45, 8.355, 9.766], [8.272, 7.332, 5.356], [5.706, 0.946, 7.926], [7.308, 2.174, 9.668], [0.451, 10.106, 8.774], [5.2, 6.271, 6.983], [8.322, 10.027, 5.161], [3.523, 3.583, 7.928], [0.978, 0.776, 9.72], [1.757, 4.605, 11.604], [0.223, 4.259, 12.009], [9.36, 6.505, 11.717], [2.605, 4.09, 5.456], [10.39, 8.672, 8.359], [9.043, 9.087, 11.871], [8.113, 4.225, 11.24], [7.341, 2.789, 11.187], [6.074, 9.467, 10.725], [9.517, 4.959, 11.172], [1.323, 4.971, 5.83], [8.034, 4.657, 5.553], [4.728, 7.453, 5.977], [4.507, 6.543, 8.43], [7.152, 0.854, 8.677], [3.943, 8.838, 6.273], [2.879, 7.96, 10.08], [4.949, 4.838, 6.278], [10.042, 4.896, 9.651], [9.481, 3.463, 7.377], [6.614, 1.457, 5.48], [8.233, 0.871, 7.458], [0.058, 4.29, 5.091], [7.246, 10.129, 9.778], [3.826, 2.206, 10.084], [4.079, 7.951, 9.051], [1.112, 4.947, 7.458], [1.286, 8.006, 5.811], [8.079, 1.827, 12.259], [10.268, 1.107, 10.73], [4.82, 10.1, 5.846], [6.773, 6.34, 7.244], [4.898, 5.919, 12.05], [9.98, 7.812, 9.636], [9.26, 3.594, 5.76], [5.319, 1.043, 6.336], [2.734, 2.966, 9.163], [3.307, 8.273, 12.696], [3.73, 1.149, 14.228], [9.29, 6.03, 7.441], [9.034, 8.709, 5.732], [0.013, 8.662, 5.083], [8.076, 6.075, 6.36], [2.578, 8.879, 5.422], [1.52, 6.485, 5.333], [8.101, 0.973, 5.835], [4.962, 0.077, 11.017], [2.328, 7.711, 11.547], [9.977, 7.939, 11.23], [2.27, 0.273, 10.598], [3.565, 8.89, 7.852], [4.25, 2.17, 5.94], [3.526, 1.516, 12.629], [9.426, 1.542, 15.444], [7.157, 5.954, 22.747], [7.731, 3.393, 15.083], [4.445, 6.191, 22.847], [4.659, 10.452, 19.011], [1.343, 10.758, 19.363], [2.764, 10.354, 14.561], [2.382, 6.388, 14.303], [4.561, 2.289, 22.886], [8.469, 0.84, 22.889], [0.586, 3.262, 14.746], [6.882, 6.91, 14.174], [1.346, 9.079, 18.155], [8.753, 2.617, 17.806], [7.226, 7.882, 22.061], [1.663, 4.147, 21.278], [5.523, 7.904, 23.28], [0.242, 4.072, 22.866], [5.471, 3.868, 19.527], [1.968, 7.477, 19.516], [9.546, 7.004, 16.265], [3.942, 1.699, 18.458], [0.952, 1.158, 15.292], [2.473, 7.416, 16.802], [10.405, 4.7, 18.314], [9.819, 9.662, 22.682], [0.712, 2.079, 17.191], [4.056, 3.613, 18.243], [8.081, 10.353, 13.783], [7.806, 9.428, 17.666], [8.285, 8.64, 23.454], [8.572, 6.764, 20.916], [9.435, 5.691, 22.441], [5.952, 2.538, 21.454], [10.216, 1.49, 18.828], [2.975, 2.698, 21.805], [5.155, 5.978, 21.032], [8.608, 1.919, 20.41], [2.591, 5.604, 22.284], [3.24, 0.581, 23.046], [8.744, 9.595, 20.972], [6.647, 4.46, 21.299], [5.303, 1.151, 14.529], [8.191, 7.418, 18.118], [2.539, 4.508, 19.402], [10.518, 7.351, 22.927], [4.434, 9.518, 22.516], [4.496, 7.847, 16.994], [7.018, 2.715, 18.698], [4.892, 4.239, 23.361], [5.753, 0.599, 23.007], [8.28, 3.878, 22.345], [8.394, 5.393, 16.398], [0.119, 7.328, 17.932], [9.082, 5.995, 19.171], [4.401, 8.191, 15.062], [9.646, 2.383, 22.224], [6.526, 0.836, 19.322], [0.467, 0.934, 22.834], [10.104, 7.686, 14.411], [5.171, 7.469, 13.257], [7.089, 0.698, 21.381], [1.586, 5.762, 17.987], [5.902, 3.395, 17.082], [3.138, 7.932, 22.742], [1.948, 0.802, 21.313], [9.606, 10.18, 18.224], [1.554, 7.409, 21.535], [6.059, 9.353, 21.113], [0.62, 2.41, 20.634], [0.255, 5.691, 20.79], [1.096, 9.378, 21.65], [3.662, 10.236, 20.707], [2.908, 4.606, 16.819], [0.551, 5.468, 16.024], [2.164, 8.302, 14.826], [6.363, 8.706, 12.164], [7.101, 11.046, 16.707], [0.27, 0.566, 13.414], [5.819, 8.975, 18.054], [5.371, 6.107, 16.99], [9.448, 0.524, 12.306], [2.165, 4.49, 14.926], [9.653, 3.553, 16.19], [3.346, 9.442, 17.897], [7.838, 4.485, 19.61], [0.909, 8.437, 11.777], [2.766, 4.07, 12.765], [8.214, 8.592, 15.881], [4.694, 4.249, 12.622], [7.371, 1.359, 14.964], [6.451, 4.886, 15.781], [5.864, 3.147, 11.77], [2.836, 2.279, 15.033], [0.999, 9.55, 16.185], [4.949, 4.514, 14.365], [8.304, 8.407, 13.822]]}, "run_times": ["melt and quench of 2 cells with the learned potential PET-MAD, 64 runs (168 atoms): 2,771 to 4,837 s each on 4 vCPUs (AMD EPYC, Intel Xeon).", "r²SCAN relaxation, 128 runs (168 atoms): 106 to 725 s each on 16 vCPUs (AMD EPYC, Intel Xeon).", "HSE06 single point, 4 runs (168 atoms): 511 to 561 s each on 16 vCPUs (AMD EPYC)."]}